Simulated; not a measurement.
{"film": "amorphous InGaZnO₄ (cooled at 3 K/ps)", "defect": "an oxygen vacancy", "method": "Plane-wave PAW DFT in VASP 6.6.1, with the potentials In_d, Ga_d_GW, Zn, O and H, at 450 eV, in a periodic amorphous cell of about 72 metal atoms, made self-consistent at the one k-point (¼, ¼, ¼). Each run begins with a rough one in PBEsol, which in a charged cell gives a BRMIX warning, as it starts from neutral atoms. Every run is a single point at a structure that r²SCAN relaxed in our DFT code, in a cell that a learned potential had quenched. A defect's structure is a minimum from a search about one site. It needn't be the lowest there, nor its charge the stable one. The cell has one defect for about 100 O, and a uniform background cancels any charge. Its O are matched to the perfect film's by the least movement, which also names any vacant site, and a distance from the defect is from the nearest of that site and its H. The O K edge is the absorption of X-rays by one O's 1s electron, in the dipole approximation, as the mean of three polarisations. The cell is made self-consistent, without spin, with a whole 1s electron or half of one taken from that O and from the cell, in the meta-GGA r²SCAN or LAK. With that density held, the empty levels are found at four special k-points. A line's energy is its level, plus the cost in total energy of the whole hole in the same functional, plus one constant for each method, which puts crystalline ZnO's highest peak at 537.6 eV, the median of seven published spectra, which span 1.1 eV. Lines are Gaussians, 1 eV wide at half height, and there are no vibrations or excitations of a second electron. Everything is for 528 to 548 eV. The edge is where the cross-section first reaches 0.25 Mb, the mean energy is weighted by it, and a peak is a maximum that stands out by 3% of the highest. An initial-state shift is the depth of r²SCAN's 1s level with no hole, less the mean in the perfect cell. For that, the levels of the half of the atoms that lie furthest from the defect are aligned with the perfect cell's. The O is the hydroxyl's, or at a vacancy the one within 4 Å whose level the vacancy changes most, up or down. It's compared with the O at the same site of the perfect film. A film's spectrum would be the mean over all its O. The initial-state shifts aren't corrected for the charged defect's periodic images or background. In, Ga and Zn count as bonded to O within 2.65, 2.35 and 2.5 Å, and to H within 2.45, 2.2 and 2.25, and H to O within 1.3.", "film's_making": "The film is modelled by 8 cubic, periodic and stoichiometric cells of 168 atoms, with no surface and no hydrogen of their own. A learned potential cooled each from a melt, at 3 K/ps from 1,900 to 700 K, at no pressure. r²SCAN relaxed the cells to zero pressure, though a cube keeps a shear stress of about 1 GPa, and aged them: it put a vacancy (neutral, and +2) or a proton at each O, or a hydride beside each metal atom, relaxed, undid that and relaxed again, and kept any form that was over 0.04 eV lower with no O–O or metal–metal bond. A wider search can still find lower ones. A sputtered or ALD film isn't made so, and its structure may differ.", "known_errors": "At three sites in r²SCAN with a whole hole, a 3×3×3 mesh in place of the four k-points changed the cross-section by 1% on average, and moved the edge and peaks by at most 0.1 eV, though a faint peak can come or go. No larger cell was tried, and no second code has repeated a spectrum.", "lab_check": "Six measured peaks of crystalline β-Ga₂O₃, In₂O₃ and Mg(OH)₂ were compared with our nearest ones. On the scale that we had fixed beforehand, from the highest peaks of ZnO and MgO, r²SCAN's with a whole hole were 1.0 eV off on average, or 30% of the peaks' spacing, which misses our bar of 15%. That matched different peaks of MgO, so after seeing the spectra we set the scale here on ZnO alone. On it the miss is 0.5 eV (15%) with a whole hole in either functional, which is no fresh test. Half a hole does as well on the oxides, but gives no separate first peak in the hydroxide. The heights weren't checked, and we found no measured spectrum of a film like these or of a defect.", "series": "O K edges: oxygen vacancies in amorphous InGaZnO₄ (cooled at 3 K/ps)", "cell": {"name": "cell 6, site 120", "atoms_with_no_defect": "In24 Ga24 Zn24 O96", "side_Å": 12.9, "film's_density_g/cm³": 5.88}, "charge": "+2", "metals_about_the_vacant_site_in_the_perfect_film": "In2Ga", "atoms_within_4_Å_of_the_defect_or_described_below,_by_their_numbers_in_this_cell,_xyz_in_Å": "the vacant site: 0.00 0.00 0.00; O 75: 0.07 -1.05 1.69; Ga 43: 0.60 0.77 2.13; O 122: 2.10 0.69 1.04; In 5: 0.03 -2.47 0.10; Zn 62: 2.48 -0.31 -0.82; O 82: -1.24 -1.88 -1.57; In 3: -2.19 0.09 -1.83; O 150: 1.85 -2.05 -0.90; O 116: -1.45 2.00 -1.61; O 118: -2.98 -0.74 0.04; O 74: 0.50 2.83 1.29; O 119: -1.14 1.12 2.74; Zn 61: -2.70 0.21 1.68; O 141: 2.25 1.11 -2.05; In 15: 2.08 2.49 -0.27; Ga 45: -1.05 -1.93 2.91; Zn 67: -1.37 2.89 1.84; O 99: -2.99 2.17 0.90; O 133: -1.39 -3.29 1.70", "about_this_form": ["A wider search in r²SCAN has since found a lower form at this site and charge.", "The film doesn't go back once this defect is undone, so its changes include a lasting rearrangement."], "O": "atom 122", "is": "the most changed O within 4 Å", "neighbours_(and_how_many_O_each_metal_has)": "Ga at 1.85 Å (5 O), Zn at 2.15 Å (4 O), In at 2.23 Å (6 O), In at 2.25 Å (5 O)", "from_the_defect_Å": 2.44, "in_the_perfect_film": "Ga at 1.81 Å (4 O), In at 2.15 Å (5 O), In at 2.17 Å (7 O)", "moved_from_there_Å": 0.74, "initial-state_shift_in_r²SCAN_eV": 0.48, "of_which_the_change_from_the_perfect_film_eV": 0.7, "absorption_in_the_perfect_film": {"cross-section_in_Mb_at_every_0.5_eV_from_528_eV": {"r²SCAN, whole hole": "0.00 0.00 0.00 0.00 0.00 0.02 0.08 0.22 0.47 0.75 0.85 0.84 0.97 1.00 0.78 0.67 0.63 0.54 0.49 0.53 0.58 0.64 0.66 0.61 0.57 0.56 0.56 0.51 0.46 0.46 0.40 0.34 0.34 0.35 0.37 0.40 0.38 0.36 0.37 0.37 0.36", "r²SCAN, half a hole": "0.00 0.00 0.00 0.00 0.02 0.06 0.13 0.27 0.48 0.70 0.84 0.84 0.88 0.98 1.02 0.96 0.77 0.63 0.61 0.64 0.71 0.76 0.76 0.72 0.70 0.73 0.70 0.63 0.61 0.55 0.46 0.42 0.40 0.42 0.44 0.42 0.41 0.42 0.44 0.42 0.41", "LAK, whole hole": "0.00 0.00 0.00 0.00 0.01 0.03 0.09 0.23 0.49 0.76 0.83 0.83 0.95 0.96 0.74 0.64 0.60 0.51 0.47 0.51 0.56 0.63 0.64 0.59 0.54 0.53 0.54 0.49 0.45 0.45 0.40 0.34 0.33 0.34 0.37 0.39 0.36 0.35 0.36 0.37 0.36"}, "peaks_in_eV_(and_Mb)": {"r²SCAN, whole hole": "534.3 (1.03), 538.8 (0.66), 545.5 (0.40)", "r²SCAN, half a hole": "535.0 (1.02), 538.7 (0.77), 544.9 (0.44)", "LAK, whole hole": "534.3 (0.99), 538.8 (0.65), 545.4 (0.39)"}, "edge_eV": {"r²SCAN, whole hole": 531.58, "r²SCAN, half a hole": 531.45, "LAK, whole hole": 531.54}, "mean_energy_eV": {"r²SCAN, whole hole": 538.49, "r²SCAN, half a hole": 538.65, "LAK, whole hole": 538.47}}, "absorption_with_the_defect": {"cross-section_in_Mb_at_every_0.5_eV_from_528_eV": {"r²SCAN, whole hole": "0.00 0.00 0.00 0.00 0.00 0.00 0.02 0.08 0.29 0.66 1.03 1.24 1.21 1.00 0.83 0.73 0.66 0.60 0.51 0.50 0.56 0.56 0.54 0.49 0.46 0.46 0.46 0.49 0.46 0.38 0.39 0.44 0.42 0.38 0.36 0.36 0.37 0.38 0.44 0.48 0.48", "r²SCAN, half a hole": "0.00 0.00 0.00 0.00 0.00 0.01 0.05 0.14 0.30 0.54 0.86 1.21 1.34 1.16 1.02 0.97 0.89 0.73 0.64 0.70 0.73 0.70 0.64 0.58 0.55 0.54 0.60 0.60 0.48 0.44 0.50 0.53 0.49 0.44 0.42 0.42 0.41 0.46 0.52 0.53 0.50", "LAK, whole hole": "0.00 0.00 0.00 0.00 0.00 0.00 0.02 0.11 0.35 0.72 1.06 1.23 1.15 0.92 0.76 0.69 0.64 0.58 0.50 0.49 0.53 0.53 0.52 0.49 0.45 0.45 0.44 0.47 0.43 0.36 0.36 0.40 0.41 0.38 0.36 0.36 0.36 0.38 0.43 0.47 0.48"}, "peaks_in_eV_(and_Mb)": {"r²SCAN, whole hole": "533.7 (1.26), 538.2 (0.57), 543.6 (0.44)", "r²SCAN, half a hole": "533.9 (1.35), 537.8 (0.73), 541.3 (0.62), 543.4 (0.54)", "LAK, whole hole": "533.6 (1.23), 538.2 (0.53), 543.8 (0.41)"}, "edge_eV": {"r²SCAN, whole hole": 531.93, "r²SCAN, half a hole": 531.87, "LAK, whole hole": 531.83}, "mean_energy_eV": {"r²SCAN, whole hole": 538.53, "r²SCAN, half a hole": 538.67, "LAK, whole hole": 538.47}}, "change_from_the_perfect_film_eV": {"edge": {"r²SCAN, whole hole": 0.35, "r²SCAN, half a hole": 0.42, "LAK, whole hole": 0.29}, "mean energy": {"r²SCAN, whole hole": 0.03, "r²SCAN, half a hole": 0.02, "LAK, whole hole": 0.0}}, "run_times": ["r²SCAN ground state, with core levels and field gradients, in VASP, 2 runs (167 to 168 atoms): 743 to 799 s each on 16 vCPUs (AMD EPYC, Intel Xeon).", "r²SCAN single point with a core hole, and its absorption at that density, in VASP, 2 runs (167 to 168 atoms): 2,247 to 2,523 s each on 16 vCPUs (AMD EPYC, Intel Xeon).", "r²SCAN single point with half a core hole, and its absorption at that density, in VASP, 2 runs (167 to 168 atoms): 3,696 to 3,997 s each on 16 vCPUs (AMD EPYC).", "LAK single point with a core hole, and its absorption at that density, in VASP, 2 runs (167 to 168 atoms): 2,073 to 3,406 s each on 16 vCPUs (AMD EPYC, Intel Xeon).", "LAK ground state, with core levels and field gradients, in VASP, 2 runs (167 to 168 atoms): 835 to 1,612 s each on 16 vCPUs (AMD EPYC, Intel Xeon)."]}